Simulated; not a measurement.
{"formula": "GaHfSbO6", "space_group": "P4_2nm", "property": "Mössbauer parameters", "of": {"nucleus": "121Sb"}, "method": {"name": "r²SCAN", "program": "dft", "known_error": "In our tests its isomer shifts missed 16 measured ones by 0.5 mm/s on average, and its quadrupole couplings missed 83 measured ones of various elements, three of them Sb's, by 10% in the median."}, "notes": ["The parameters are for atoms at rest. Velocities are for the γ ray of 37.13 keV. The coupling is eQVzz, for the ground level's tabulated quadrupole moment Q of −543 mb (Stone, IAEA, INDC(NDS)-0833, 2021).", "The isomer shift is against InSb, from the density at the nucleus by a straight line that is fitted to the measured shifts of 16 sites. In our tests that line put InSb itself at +0.47 mm/s, and not at zero. How well it ranks similar crystals hasn't been tested.", "Spin–orbit coupling is left out, which can move the gradients at and beside Hf and Sb. In our tests it moved some heavy elements' by next to nothing, and Bi's in Bi₂Se₃ by over half.", "The remaining notes are on the crystal's structure and ground state.", "The gap in r²SCAN is typically 20 to 30% too narrow, by our tests."], "structure": {"cell": {"a": 4.693, "c": 9.307}, "sites": [["Ga", "2a", 0, 0, 0], ["Hf", "2a", 0, 0, 0.3317], ["Sb", "2a", 0, 0, 0.6669], ["O", "4c", 0.1878, 0.1878, 0.8328], ["O", "4c", 0.1988, 0.1988, 0.5064], ["O", "4c", 0.2002, 0.2002, 0.1621]], "relaxed_in": "r²SCAN", "starting_structure": "a calculated one from the Alexandria database"}, "values": {"sites": {"Sb": {"isomer_shift_mm_per_s": 8.4, "quadrupole_coupling_mm_per_s": 1.79, "Vzz_1e21_V_per_m2": -4.08, "asymmetry": 0.24, "Vzz_axis": "along c"}}}, "ground_state": {"method": "r²SCAN", "program": "dft", "energy_above_hull_meV_per_atom": 35, "magnetic_order": "none"}, "notes_on_the_results": {"notes": ["By Löwdin's projections, Sb's valence shell holds 0.97 s and 1.73 p electrons, of which the p orbital along the axis of Vzz holds 0.57 electrons, and the two across it 0.58 each on average. These counts move charge from anions to cations, so they compare only between sites with like neighbours, and to about 0.03 electron. In our tests an imbalance of under 0.2 electron followed the gradient poorly. In a few test crystals an s electron was worth about −19 mm/s of shift, and a p electron +1."]}, "run_times": {"this_property": ["r²SCAN single point with electric field gradients (18 atoms, 192 k-points): 22 s on 4 vCPUs (AMD EPYC).", "r²SCAN single point (18 atoms, 192 k-points): 31 s on 4 vCPUs (AMD EPYC).", "Together these used 3.5 vCPU-minutes."]}}